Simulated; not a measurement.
{"formula": "KAmSiS4", "space_group": "P2_1", "property": "effective masses", "method": {"name": "r²SCAN+rVV10 without spin–orbit coupling or phonons, as the bare bands' conductivity masses, averaged over each edge's carriers at 300 K", "program": "The DFT code and BoltzTraP2 26.3.1"}, "notes": ["A carrier's mass is the harmonic mean over directions.", "The distance to the next band is the least at one k-point, among the states within 0.1 eV of the edge.", "A density-of-states mass is that of one band with both spins which would hold as many carriers.", "The moments are held in their order, which a real crystal may have lost at 300 K. Another order, even of nearly the same energy, can halve or double a heavy mass.", "Values are capped at 50 mₑ. A heavier mass is only rough, and the interpolation's noise can make it far too light.", "In reality an actinide's 5f bands are much changed by spin–orbit coupling and by correlation, which are left out, so the figures for any edge that is made of them are only a rough guide.", "Coordinates of k are in the reciprocal axes of the conventional cell.", "The remaining notes are on the crystal's structure and ground state.", "Nearly all the compounds of Am from which the hull is built are copies of like elements' compounds, so a missing competing phase is likelier than usual.", "A partly filled 5f shell has several states in r²SCAN, and a calculation can end in one that is up to 0.1 eV per atom above the lowest, with another gap and another ranking of the magnetic orders. In our tests against measurement, r²SCAN bound trivalent americium too weakly, by about 0.8 eV for each Am atom, and tetravalent by 0.4. So it can make americium divalent where it really isn't.", "The ground state's moments on americium are the spins alone, without the orbital moments that spin–orbit coupling brings. In trivalent americium, the usual kind, the orbital moment cancels the spin, so americium may really have no moment.", "r²SCAN puts the filled 5f levels of americium too high and the empty ones too low, so the real gap may be much wider than r²SCAN's.", "The ground state's two gaps alone don't show whether spin–orbit coupling has inverted the bands.", "r²SCAN+rVV10 can choose the wrong magnetic order, or give one to a crystal that really has none."], "caution": "Some of these results are doubtful; see the notes after them.", "values": {"electron_mass_mₑ": 11, "electron_masses_by_direction_mₑ": {"along [101]": 8.5, "along b": 11, "at 14° from [10−1]": 14}, "electron_density_of_states_mass_mₑ": 6.7, "effective_density_of_conduction_states_at_300_K_per_cm3": 4.4e+20, "conduction_bottom_at": "near k = (0, 0.2, 0.5)", "distance_to_the_next_conduction_band_of_its_spin_eV": 0.0, "distance_to_the_conduction_bottom_of_the_other_spin_eV": 2.63, "hole_mass_mₑ": 3.9, "hole_masses_by_direction_mₑ": {"along b": 1.4, "along a": 16, "normal to the ab plane": "over 50"}, "hole_density_of_states_mass_mₑ": 4.5, "effective_density_of_valence_states_at_300_K_per_cm3": 2.4e+20, "valence_top_at": "zone-boundary point k = (0.5, 0, 0)", "distance_to_the_next_valence_band_of_its_spin_eV": 0.01, "distance_to_the_valence_top_of_the_other_spin_eV": 0.7}, "structure": {"cell": {"a": 6.495, "b": 6.641, "c": 8.47, "beta": 107.64}, "sites": [["K", "2a", 0.2299, 0, 0.4341], ["Am", "2a", 0.2654, 0.0297, 0.9445], ["Si", "2a", 0.285, 0.4833, 0.1829], ["S", "2a", 0.0918, 0.4792, 0.3418], ["S", "2a", 0.0856, 0.4362, 0.9351], ["S", "2a", 0.4722, 0.7504, 0.2099], ["S", "2a", 0.4781, 0.7518, 0.7708]], "relaxed_in": "r²SCAN+rVV10", "starting_structure": "a guess, made by putting other elements into another crystal's structure, with its cell estimated from like compounds, by learned potentials and a fit to DFT's volumes"}, "ground_state": {"method": "r²SCAN+rVV10", "program": "dft", "energy_above_hull_meV_per_atom": 0, "magnetic_order": "ferromagnetic", "kind_of_order_is_decided_in_this_method": false}, "notes_on_the_results": {"notes": ["Holes, whose edge lies at the zone-boundary point k = (0.5, 0, 0): 1.42 mₑ along b, 15.9 along a and 800 normal to the ab plane, with a harmonic mean of 3.92. Their density-of-states mass, that of one band with both spins which would hold as many carriers as all their valleys do, is 4.53 mₑ. At the edge's own wavevector, the next band of its spin lies 0.22 eV lower. Among the states within 0.1 eV of the edge, that vertical distance falls to about 0.01 eV. The other spin's edge lies about 0.70 eV lower.", "HSE06 puts the conduction bottom at zone-boundary point k = (0, 0, 0.5), so the electrons' masses may differ from these.", "HSE06 puts the valence top at zone-boundary point k = (0, 0, 0.5), so the holes' masses may differ from these.", "The gap of these bands, 0.38 eV, is well under HSE06's, 2.11, so their edges may be other states than the real ones, or have other shapes.", "The remaining notes are on the crystal's structure and ground state.", "The magnetic order is undecided, since the lowest states are too close to rank with confidence."], "on_the_method": {"known_error": "We have no test on magnets or on bands as narrow as its electrons' and holes', whose masses depend strongly on the functional, and whose real carriers often hop as small polarons."}}, "run_times": {"this_property": ["r²SCAN+rVV10 single point with band energies, 6 runs (14 atoms, 120 k-points, spin-polarised): from 41 s (bands at 1 k-point) to 3.8 min (bands at 320 k-points) on 16 vCPUs, summing to 13 min.", "BoltzTraP2, band interpolation and Boltzmann transport (14 atoms, 8 bands, 554 irreducible k-points): 6 s on 4 vCPUs (Intel Xeon).", "Together these used 3.4 vCPU-hours."]}}